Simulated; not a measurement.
{"subject": "A step of wet etching: the W–O bond of WO₂(OH)–OWO₂OH, attacked in water by acetic acid, with 3 further water molecules", "context": "The cluster is a free molecule that stands for one site of WO₃, as on the metal in an oxidising bath, with no lattice to hold it. A metal starts with at most four neighbours here, fewer than it has in many solids, and so may react far more easily than its film. Its levels include its uptake of water, which is taken to be fast, so they aren't like for like with a nonmetal's. It can take up only the case's own few waters, which it shares with any second metal, so it may still have too few. The etchant is met in etchants and developers with acetic acid. Clusters and etchants are crossed systematically, so this needn't be a workable etch, and one step's rate isn't a film's etch rate.", "cluster_smiles": "[O]=[W](=[O])([OH])[O:2][W:1](=[O])(=[O])[OH]", "etchant_smiles": "[OH:3]C(C)=O", "numbered_atoms": "1 is the centre, 2 leaves it, and 3 or an atom like it attacks. Protons on N, O, S and halogens are free to move, so the names are of the starting forms.", "total_charge": 0, "method": {"search": "A learned potential (OrbMol-v2), with a correction for the solvent that we fitted to DFT, searched at random for the complexes, intermediates and saddles, with protons passing directly or by way of the other molecules. It kept only paths on which the named etchant breaks the named bond, though a water may bind the centre too, and which leave the cluster's other bonds whole. So an attack by another of the molecules, on another bond or on a capping group may be faster. It also left out structures with a further bridge to a metal, which can be much lower. Most of that search ran on a quicker network that we taught to copy the potential, which then refined the lowest. A second search tried more of the waters on each metal, and other ways of sharing them and their protons, at the minima and saddles of the likelier paths, and a third did so again at those that then seemed to decide the barrier. DFT converged those that seemed clearly lower, and ωB97M-V chose among them. B3LYP-D4 binds each of a metal's ligands about 10 kJ/mol more weakly than ωB97M-V. That, and its liking for H₃O⁺, were then allowed for in choosing those forms, the paths and the side wells. All structures are closed shells, so no path by way of radicals, or of the solid's own electrons and holes, was searched.", "structures_and_vibrations": "B3LYP-D4 in PySCF, in a C-PCM continuum of water with SMD's radii (but at least 2 Å for metals), then converged the lowest candidates, followed each saddle downhill to both its ends by relaxations in short steps, and gave the vibrations, by differences of its forces. Its basis is def2-SVP on H to F, and def2-TZVP on heavier atoms without the main groups' f functions, with diffuse functions on N, chalcogens and halogens. Every structure, vibration and energy here is from DFT or beyond. ", "energies": "Final energies are single points by PySCF, in the def2-TZVPD basis with density fitting, in SMD's continuum of water at 25 °C, with SMD18's radii for Br and I and at least 2 Å for each metal. Elements past Kr have def2's scalar-relativistic core potentials, and there is no other relativity, no spin–orbit coupling and no counterpoise correction. The second continuum is C-PCM, with 1.2 times the van der Waals radii (1.32 Å for H, and at least 2.4 Å for metals) and no surface tensions. The values in a vacuum are on the same structures. There most ions with two or more negative charges don't bind their last electrons, which only the basis holds in. CCSD(T) is a composite estimate of its basis limit in a vacuum, with ωB97M-V's solvation energy added: Hartree–Fock in quadruple zeta, MP2's correlation extrapolated from triple and quadruple zeta (both by PySCF), and Psi4's DLPNO-CCSD(T) less its local MP2 in triple zeta, with its normal cut-offs, but for a tight one on pairs and looser ones on triples. The bases are jun-cc-pV(n+d)Z for H, B to F and Al to Cl, cc-pwCVnZ for the d block, and aug-cc-pwCVnZ less its highest diffuse shell for the heavier p block, with core potentials from Cu on. The d block's outer cores and the heavier p block's d shells are correlated, and other cores are frozen. On 14 small reactions of ours, the local approximation was 0.014 eV (0.6% of their mean size) from canonical CCSD(T) on average, and at most 0.04 eV (3%), and bound every complex a little too weakly.", "charges_and_bond_orders": "Charges, Wiberg's bond orders (both in intrinsic atomic orbitals) and frontier levels are ωB97M-V's in SMD. Atoms are numbered by their lines in that point's own structure, and angles are in degrees.", "free_energies": "A free energy adds to each method's energy the zero-point and thermal terms of a rigid rotor and harmonic oscillator, with Grimme's free-rotor entropy for soft modes, at 1 mol/L. Each state is the lowest arrangement that was found for it, with no symmetry number or entropy of conformers, so values are for one bond. Changes of conformer and of hydrogen bonds, the moves of protons away from an intermediate's centre or within the reactants' and products' complexes, and a metal's uptake of water are all taken to be fast.", "barriers_and_rates": "The barrier is the largest rise in free energy along the path, from the separate reactants, their complex, or any intermediate that is reached before that rise's top. B3LYP-D4, with estimated thermal terms, judges which minima off the path are so reached. But where such a minimum seemed deep enough to raise the barrier, and its way in lay within about 30 kJ/mol of that top, ωB97M-V at 25 °C settles it for all methods. Every method's barrier is along the path that is lowest by ωB97M-V, which needn't be its own lowest. Rates are Eyring's, with no tunnelling or recrossing. The continuum is that of pure water at 25 °C at every temperature, which is a rough stand-in for a hot or concentrated bath, and its own entropy is counted in the energy. Bringing molecules together costs a gas's entropy here, so a barrier from the separate reactants probably grows too fast with temperature, by roughly 15 kJ/mol in 100 K, and these rates give no reliable activation energy."}, "known_errors": "These calculations missed their check against measurements, in every method. On 31 measured rates of molecules in water, ωB97M-V's barriers are 13 kJ/mol (17%) off on average, which is over a hundredfold in rate. It orders 49 of 53 clearly different pairs of molecules' rates rightly, but its differences are about as far off as the measured ones are large. Against 19 etch rates of Si, Ge and their compounds, each taken as one site's barrier, it's 27 kJ/mol (30%) off, and orders only 16 of 21 clear pairs rightly, so it doesn't predict selectivities. Its 22 activation energies are 30 kJ/mol (51%) too low on average. No molecule tested an oxidation, fluoride's attack on Si, or any bond of Si or Ge but Si–O, and nothing tested HfO₂, ZrO₂, a low-k film or any III–V compound but AlN. For metals, ωB97M-V's barriers are 15 kJ/mol (29%) too low on average for eight exchanges on dissolved Al and Ga. Against nine etch rates of metals' oxides they are 44 (54%) too low, and order only 8 of 14 clear pairs rightly. In our own tests, three new searches in place of the one, with an earlier and less thorough way of following them up, moved 102 barriers by 4 kJ/mol (6%) on average, 13 of them by over 10, and by at most 26. Converging and vibrating the structures again in a triple-zeta basis on every atom moved 21 smaller cases' barriers by 1.2 kJ/mol (1.4%) on average, and by at most 4. The forces leave out the grid's response. Adding it, on a finer grid, moved 34 structures' free energies by 0.3 kJ/mol on average (0.4% of a typical barrier), and by at most 3.", "separate_reactants": {"about": "The zero of every level is the cluster alone at 1 mol/L, and the etchant together with its waters at 1 mol/L, each in the continuum. Its metal has taken up no more water there, so the other levels include any that it then binds.", "cluster": {"centre": "W6", "centre's_charge": 2.16, "centre's_neighbours": [{"atoms": "W6–O5", "group": "O(W), which leaves", "length_ang": 1.892, "bond_order": 0.8, "charge": -0.81, "hydrogen_bonds_accepted": 0}, {"atoms": "W6–O7", "group": "OH", "length_ang": 1.877, "bond_order": 0.91, "charge": -0.78, "hydrogen_bonds_accepted": 0, "angle_from_the_leaving_atom": 113}, {"atoms": "W6–O8", "group": "O", "length_ang": 1.726, "bond_order": 1.68, "charge": -0.71, "hydrogen_bonds_accepted": 0, "angle_from_the_leaving_atom": 110}, {"atoms": "W6–O9", "group": "O", "length_ang": 1.725, "bond_order": 1.69, "charge": -0.71, "hydrogen_bonds_accepted": 0, "angle_from_the_leaving_atom": 109}], "highest_filled_eV": -11.31, "lowest_empty_eV": 0.129, "imaginary_modes_counted_as_real_per_cm": ["20i"]}, "etchant_with_its_waters": {"molecules": "C₂H₄O₂ + 3 H₂O", "highest_filled_eV": -10.681}}, "mechanism": "binding first: the metal takes a new group, beside its waters or in place of one, and the bond breaks afterwards", "lowest_path_found": [{"point": "the reactants' complex", "molecules": "W₂H₆O₉ + C₂H₄O₂ + H₂O", "free_energy_at_25_C_kJ_per_mol": {"ωB97M-V": -33.5, "PBE0-D3(BJ)": -27.1, "r²SCAN-D4": -37.4, "LC-ωPBE-D3(BJ)": -36.0, "ωB97M-V in C-PCM": -57.4}, "energy_without_thermal_terms_by_ωB97M-V_kJ_per_mol": -109.8, "centre": "W6", "centre's_charge": 2.07, "centre's_neighbours": [{"atoms": "W6–O5", "group": "O(W), which leaves", "length_ang": 1.979, "bond_order": 0.6, "charge": -0.81, "hydrogen_bonds_accepted": 0}, {"atoms": "W6–O7", "group": "O", "length_ang": 1.731, "bond_order": 1.71, "charge": -0.68, "hydrogen_bonds_accepted": 0, "angle_from_the_leaving_atom": 99}, {"atoms": "W6–O8", "group": "O", "length_ang": 1.75, "bond_order": 1.55, "charge": -0.71, "hydrogen_bonds_accepted": 1, "angle_from_the_leaving_atom": 95}, {"atoms": "W6–O9", "group": "OH", "length_ang": 1.924, "bond_order": 0.81, "charge": -0.81, "hydrogen_bonds_accepted": 0, "angle_from_the_leaving_atom": 154}, {"atoms": "W6–O15", "group": "OH₂", "length_ang": 2.284, "bond_order": 0.25, "charge": -0.76, "hydrogen_bonds_accepted": 0, "angle_from_the_leaving_atom": 81}, {"atoms": "W6–O16", "group": "OH₂", "length_ang": 2.299, "bond_order": 0.24, "charge": -0.74, "hydrogen_bonds_accepted": 0, "angle_from_the_leaving_atom": 77}]}, {"point": "saddle 1", "what": "Between the two ends of its descents, W6–O13 forms.", "unstable_mode_per_cm": "32i", "that_mode_mostly_changes": ["W6–O13"], "free_energy_at_25_C_kJ_per_mol": {"ωB97M-V": -26.4, "PBE0-D3(BJ)": -13.9, "r²SCAN-D4": -29.9, "LC-ωPBE-D3(BJ)": -28.8, "ωB97M-V in C-PCM": -52.3}, "energy_without_thermal_terms_by_ωB97M-V_kJ_per_mol": -104.6, "centre": "W6", "centre's_charge": 2.11, "centre's_neighbours": [{"atoms": "W6–O5", "group": "O(W), which leaves", "length_ang": 1.871, "bond_order": 0.88, "charge": -0.82, "hydrogen_bonds_accepted": 0}, {"atoms": "W6–O7", "group": "O", "length_ang": 1.732, "bond_order": 1.66, "charge": -0.72, "hydrogen_bonds_accepted": 0, "angle_from_the_leaving_atom": 110}, {"atoms": "W6–O8", "group": "O", "length_ang": 1.751, "bond_order": 1.55, "charge": -0.72, "hydrogen_bonds_accepted": 1, "angle_from_the_leaving_atom": 100}, {"atoms": "W6–O9", "group": "OH", "length_ang": 1.924, "bond_order": 0.78, "charge": -0.84, "hydrogen_bonds_accepted": 0, "angle_from_the_leaving_atom": 130}, {"atoms": "W6–O13", "group": "O(C)", "length_ang": 3.526, "bond_order": 0, "charge": -0.61, "hydrogen_bonds_accepted": 1, "angle_from_the_leaving_atom": 73}, {"atoms": "W6–O16", "group": "OH₂", "length_ang": 2.322, "bond_order": 0.23, "charge": -0.73, "hydrogen_bonds_accepted": 0, "angle_from_the_leaving_atom": 80}]}, {"point": "intermediate 1", "what": "an intermediate with the bond whole, and a new group other than water on the metal", "molecules": "W₂C₂H₁₂O₁₂", "free_energy_at_25_C_kJ_per_mol": {"ωB97M-V": -43.1, "PBE0-D3(BJ)": -27.1, "r²SCAN-D4": -48.2, "LC-ωPBE-D3(BJ)": -46.1, "ωB97M-V in C-PCM": -70.3}, "energy_without_thermal_terms_by_ωB97M-V_kJ_per_mol": -128.3, "centre": "W6", "centre's_charge": 2.05, "centre's_neighbours": [{"atoms": "W6–O5", "group": "O(W), which leaves", "length_ang": 1.899, "bond_order": 0.8, "charge": -0.82, "hydrogen_bonds_accepted": 0}, {"atoms": "W6–O7", "group": "O", "length_ang": 1.738, "bond_order": 1.65, "charge": -0.73, "hydrogen_bonds_accepted": 0, "angle_from_the_leaving_atom": 101}, {"atoms": "W6–O8", "group": "O", "length_ang": 1.732, "bond_order": 1.68, "charge": -0.71, "hydrogen_bonds_accepted": 0, "angle_from_the_leaving_atom": 101}, {"atoms": "W6–O9", "group": "OH", "length_ang": 1.996, "bond_order": 0.62, "charge": -0.82, "hydrogen_bonds_accepted": 1, "angle_from_the_leaving_atom": 150}, {"atoms": "W6–O13", "group": "O(C)", "length_ang": 2.374, "bond_order": 0.19, "charge": -0.58, "hydrogen_bonds_accepted": 1, "angle_from_the_leaving_atom": 79}, {"atoms": "W6–O15", "group": "OH₂", "length_ang": 2.301, "bond_order": 0.24, "charge": -0.73, "hydrogen_bonds_accepted": 0, "angle_from_the_leaving_atom": 78}]}, {"point": "saddle 2", "what": "Between the two ends of its descents, H19 moves from O10 to O5.", "unstable_mode_per_cm": "306i", "that_mode_mostly_changes": ["O10–H19", "O5–H19"], "free_energy_at_25_C_kJ_per_mol": {"ωB97M-V": -25.6, "PBE0-D3(BJ)": -9.0, "r²SCAN-D4": -32.6, "LC-ωPBE-D3(BJ)": -29.9, "ωB97M-V in C-PCM": -57.4}, "energy_without_thermal_terms_by_ωB97M-V_kJ_per_mol": -100.9, "centre": "W6", "centre's_charge": 2.08, "centre's_neighbours": [{"atoms": "W6–O5", "group": "OH(W), which leaves", "length_ang": 2.028, "bond_order": 0.54, "charge": -0.82, "hydrogen_bonds_accepted": 0}, {"atoms": "W6–O7", "group": "O", "length_ang": 1.727, "bond_order": 1.71, "charge": -0.68, "hydrogen_bonds_accepted": 0, "angle_from_the_leaving_atom": 98}, {"atoms": "W6–O8", "group": "O", "length_ang": 1.747, "bond_order": 1.58, "charge": -0.7, "hydrogen_bonds_accepted": 1, "angle_from_the_leaving_atom": 95}, {"atoms": "W6–O9", "group": "OH", "length_ang": 1.92, "bond_order": 0.82, "charge": -0.81, "hydrogen_bonds_accepted": 0, "angle_from_the_leaving_atom": 153}, {"atoms": "W6–O13", "group": "O(C)", "length_ang": 2.172, "bond_order": 0.34, "charge": -0.65, "hydrogen_bonds_accepted": 0, "angle_from_the_leaving_atom": 80}, {"atoms": "W6–O15", "group": "OH₂", "length_ang": 2.442, "bond_order": 0.16, "charge": -0.71, "hydrogen_bonds_accepted": 1, "angle_from_the_leaving_atom": 76}], "other_changing_bonds": [{"atoms": "O5–H19", "length_ang": 1.129, "bond_order": 0.49}, {"atoms": "O10–H19", "length_ang": 1.295, "bond_order": 0.33}]}, {"point": "intermediate 2", "what": "an intermediate with the bond whole, and a new group other than water on the metal", "molecules": "W₂C₂H₁₂O₁₂", "free_energy_at_25_C_kJ_per_mol": {"ωB97M-V": -28.5, "PBE0-D3(BJ)": -7.8, "r²SCAN-D4": -29.7, "LC-ωPBE-D3(BJ)": -29.8, "ωB97M-V in C-PCM": -66.8}, "energy_without_thermal_terms_by_ωB97M-V_kJ_per_mol": -106.3, "centre": "W6", "centre's_charge": 2.06, "centre's_neighbours": [{"atoms": "W6–O5", "group": "OH(W), which leaves", "length_ang": 2.313, "bond_order": 0.23, "charge": -0.82, "hydrogen_bonds_accepted": 0}, {"atoms": "W6–O7", "group": "O", "length_ang": 1.746, "bond_order": 1.59, "charge": -0.7, "hydrogen_bonds_accepted": 1, "angle_from_the_leaving_atom": 90}, {"atoms": "W6–O8", "group": "O", "length_ang": 1.733, "bond_order": 1.69, "charge": -0.7, "hydrogen_bonds_accepted": 0, "angle_from_the_leaving_atom": 165}, {"atoms": "W6–O9", "group": "OH", "length_ang": 1.973, "bond_order": 0.67, "charge": -0.81, "hydrogen_bonds_accepted": 1, "angle_from_the_leaving_atom": 80}, {"atoms": "W6–O10", "group": "O(C)", "length_ang": 2.311, "bond_order": 0.23, "charge": -0.6, "hydrogen_bonds_accepted": 0, "angle_from_the_leaving_atom": 77}, {"atoms": "W6–O14", "group": "OH", "length_ang": 1.936, "bond_order": 0.77, "charge": -0.83, "hydrogen_bonds_accepted": 0, "angle_from_the_leaving_atom": 78}]}, {"point": "saddle 3", "what": "Between the two ends of its descents, W6–O5 breaks.", "unstable_mode_per_cm": "53i", "that_mode_mostly_changes": ["O5–W6"], "free_energy_at_25_C_kJ_per_mol": {"ωB97M-V": -0.7, "PBE0-D3(BJ)": 13.0, "r²SCAN-D4": -7.5, "LC-ωPBE-D3(BJ)": -1.1, "ωB97M-V in C-PCM": -33.7}, "energy_without_thermal_terms_by_ωB97M-V_kJ_per_mol": -77.1, "centre": "W6", "centre's_charge": 2.1, "centre's_neighbours": [{"atoms": "W6–O5", "group": "OH(W), which leaves", "length_ang": 3.231, "bond_order": 0, "charge": -0.82, "hydrogen_bonds_accepted": 0}, {"atoms": "W6–O7", "group": "O", "length_ang": 1.726, "bond_order": 1.7, "charge": -0.69, "hydrogen_bonds_accepted": 0, "angle_from_the_leaving_atom": 169}, {"atoms": "W6–O8", "group": "O", "length_ang": 1.742, "bond_order": 1.61, "charge": -0.69, "hydrogen_bonds_accepted": 1, "angle_from_the_leaving_atom": 86}, {"atoms": "W6–O9", "group": "OH", "length_ang": 1.928, "bond_order": 0.76, "charge": -0.8, "hydrogen_bonds_accepted": 1, "angle_from_the_leaving_atom": 72}, {"atoms": "W6–O10", "group": "O(C)", "length_ang": 2.289, "bond_order": 0.24, "charge": -0.6, "hydrogen_bonds_accepted": 0, "angle_from_the_leaving_atom": 79}, {"atoms": "W6–O14", "group": "OH", "length_ang": 1.922, "bond_order": 0.8, "charge": -0.82, "hydrogen_bonds_accepted": 0, "angle_from_the_leaving_atom": 66}]}, {"point": "the products' complex", "molecules": "WC₂H₆O₆ + WH₆O₆", "free_energy_at_25_C_kJ_per_mol": {"ωB97M-V": -21.4, "PBE0-D3(BJ)": -3.6, "r²SCAN-D4": -24.4, "LC-ωPBE-D3(BJ)": -21.4, "ωB97M-V in C-PCM": -59.5}, "energy_without_thermal_terms_by_ωB97M-V_kJ_per_mol": -91.4, "centre": "W6", "centre's_charge": 2.06, "centre's_neighbours": [{"atoms": "W6–O5", "group": "OH(W), which leaves", "length_ang": 6.471, "bond_order": 0, "charge": -0.83, "hydrogen_bonds_accepted": 0}, {"atoms": "W6–O7", "group": "OH", "length_ang": 1.868, "bond_order": 0.94, "charge": -0.79, "hydrogen_bonds_accepted": 0}, {"atoms": "W6–O8", "group": "O", "length_ang": 1.731, "bond_order": 1.69, "charge": -0.7, "hydrogen_bonds_accepted": 0}, {"atoms": "W6–O9", "group": "O", "length_ang": 1.737, "bond_order": 1.66, "charge": -0.72, "hydrogen_bonds_accepted": 0}, {"atoms": "W6–O10", "group": "O(C)", "length_ang": 2.115, "bond_order": 0.44, "charge": -0.6, "hydrogen_bonds_accepted": 0}, {"atoms": "W6–O13", "group": "O(C)", "length_ang": 2.351, "bond_order": 0.2, "charge": -0.6, "hydrogen_bonds_accepted": 1}, {"atoms": "W6–O14", "group": "OH₂", "length_ang": 2.29, "bond_order": 0.24, "charge": -0.74, "hydrogen_bonds_accepted": 0}]}], "barrier": {"at_25_C_kJ_per_mol": {"ωB97M-V": 42.4, "PBE0-D3(BJ)": 40.2, "r²SCAN-D4": 40.7, "LC-ωPBE-D3(BJ)": 45.0, "ωB97M-V in C-PCM": 38.2}, "range_over_the_methods_kJ_per_mol": 6.8, "that_range_as_percent_of_ωB97M-V's_barrier": 16, "by_ωB97M-V_it_runs": "from intermediate 1 to saddle 3", "its_parts_by_ωB97M-V_kJ_per_mol": {"energy_in_a_vacuum": -86.5, "the_continuum": 137.7, "zero_point_energy": -7.8, "thermal_enthalpy": -0.4, "minus_T_times_entropy": -0.6}, "the_same_rise_by_the_structures'_B3LYP-D4_kJ_per_mol": 47.4}, "rates": [{"celsius": 25, "barrier_by_ωB97M-V_kJ_per_mol": 42.4, "log10_of_the_rate_per_second_with_1_mol_per_L_of_etchant": {"ωB97M-V": 5.4, "PBE0-D3(BJ)": 5.8, "r²SCAN-D4": 5.7, "LC-ωPBE-D3(BJ)": 4.9, "ωB97M-V in C-PCM": 6.1}}, {"celsius": 80, "barrier_by_ωB97M-V_kJ_per_mol": 42.6, "log10_of_the_rate_per_second_with_1_mol_per_L_of_etchant": {"ωB97M-V": 6.6, "PBE0-D3(BJ)": 6.8, "r²SCAN-D4": 6.8, "LC-ωPBE-D3(BJ)": 6.2, "ωB97M-V in C-PCM": 7.1}}], "another_path": {"mechanism": "binding first: the metal takes a new group, beside its waters or in place of one, and the bond breaks afterwards", "points": ["the reactants' complex", "saddle 1", "intermediate 1", {"point": "saddle 4", "what": "Between the two ends of its descents, W6–O5 breaks.", "unstable_mode_per_cm": "31i", "that_mode_mostly_changes": ["O5–W6"], "free_energy_at_25_C_kJ_per_mol": {"ωB97M-V": 3.1, "PBE0-D3(BJ)": 17.0, "r²SCAN-D4": -3.3, "LC-ωPBE-D3(BJ)": 2.8, "ωB97M-V in C-PCM": -26.5}, "energy_without_thermal_terms_by_ωB97M-V_kJ_per_mol": -72.7, "centre": "W6", "centre's_charge": 2.09, "centre's_neighbours": [{"atoms": "W6–O5", "group": "O(W), which leaves", "length_ang": 3.157, "bond_order": 0.04, "charge": -0.7, "hydrogen_bonds_accepted": 0}, {"atoms": "W6–O7", "group": "O", "length_ang": 1.755, "bond_order": 1.51, "charge": -0.75, "hydrogen_bonds_accepted": 1, "angle_from_the_leaving_atom": 170}, {"atoms": "W6–O8", "group": "OH", "length_ang": 1.874, "bond_order": 0.91, "charge": -0.81, "hydrogen_bonds_accepted": 0, "angle_from_the_leaving_atom": 69}, {"atoms": "W6–O9", "group": "O", "length_ang": 1.73, "bond_order": 1.69, "charge": -0.7, "hydrogen_bonds_accepted": 0, "angle_from_the_leaving_atom": 86}, {"atoms": "W6–O13", "group": "O(C)", "length_ang": 2.425, "bond_order": 0.17, "charge": -0.58, "hydrogen_bonds_accepted": 1, "angle_from_the_leaving_atom": 86}, {"atoms": "W6–O16", "group": "OH", "length_ang": 1.906, "bond_order": 0.84, "charge": -0.8, "hydrogen_bonds_accepted": 0, "angle_from_the_leaving_atom": 70}]}, "the products' complex"], "barrier_at_25_C_kJ_per_mol": {"ωB97M-V": 46.2, "PBE0-D3(BJ)": 44.1, "r²SCAN-D4": 44.9, "LC-ωPBE-D3(BJ)": 48.8, "ωB97M-V in C-PCM": 45.4}}, "other_minima": [{"point": "intermediate 3", "what": "an intermediate with the bond whole, and a new group other than water on the metal", "molecules": "W₂C₂H₁₀O₁₁ + H₂O", "free_energy_at_25_C_kJ_per_mol": {"ωB97M-V": -36.1, "PBE0-D3(BJ)": -16.3, "r²SCAN-D4": -37.2, "LC-ωPBE-D3(BJ)": -34.7, "ωB97M-V in C-PCM": -72.0}, "energy_without_thermal_terms_by_ωB97M-V_kJ_per_mol": -119.0, "centre": "W6", "centre's_charge": 2.06, "centre's_neighbours": [{"atoms": "W6–O5", "group": "O(W), which leaves", "length_ang": 1.857, "bond_order": 0.93, "charge": -0.8, "hydrogen_bonds_accepted": 0}, {"atoms": "W6–O7", "group": "O", "length_ang": 1.734, "bond_order": 1.68, "charge": -0.7, "hydrogen_bonds_accepted": 0, "angle_from_the_leaving_atom": 102}, {"atoms": "W6–O8", "group": "O", "length_ang": 1.741, "bond_order": 1.62, "charge": -0.72, "hydrogen_bonds_accepted": 1, "angle_from_the_leaving_atom": 106}, {"atoms": "W6–O10", "group": "O(C)", "length_ang": 2.286, "bond_order": 0.25, "charge": -0.63, "hydrogen_bonds_accepted": 0, "angle_from_the_leaving_atom": 92}, {"atoms": "W6–O13", "group": "O(C)", "length_ang": 2.127, "bond_order": 0.42, "charge": -0.62, "hydrogen_bonds_accepted": 0, "angle_from_the_leaving_atom": 147}, {"atoms": "W6–O14", "group": "OH₂", "length_ang": 2.317, "bond_order": 0.23, "charge": -0.75, "hydrogen_bonds_accepted": 0, "angle_from_the_leaving_atom": 82}]}], "ways_into_side_wells": [{"from": "intermediate 1", "to": "intermediate 3", "point": "saddle 5", "what": "Between the two ends of its descents, W6–O13 forms.", "unstable_mode_per_cm": "62i", "that_mode_mostly_changes": ["W6–O13"], "free_energy_at_25_C_kJ_per_mol": {"ωB97M-V": -9.6, "PBE0-D3(BJ)": 1.8, "r²SCAN-D4": -18.4, "LC-ωPBE-D3(BJ)": -13.3, "ωB97M-V in C-PCM": -41.4}, "energy_without_thermal_terms_by_ωB97M-V_kJ_per_mol": -86.7, "centre": "W6", "centre's_charge": 2.09, "centre's_neighbours": [{"atoms": "W6–O5", "group": "O(W), which leaves", "length_ang": 1.952, "bond_order": 0.66, "charge": -0.79, "hydrogen_bonds_accepted": 0}, {"atoms": "W6–O7", "group": "O", "length_ang": 1.738, "bond_order": 1.61, "charge": -0.71, "hydrogen_bonds_accepted": 1, "angle_from_the_leaving_atom": 100}, {"atoms": "W6–O8", "group": "O", "length_ang": 1.734, "bond_order": 1.68, "charge": -0.71, "hydrogen_bonds_accepted": 0, "angle_from_the_leaving_atom": 95}, {"atoms": "W6–O9", "group": "OH", "length_ang": 1.944, "bond_order": 0.75, "charge": -0.85, "hydrogen_bonds_accepted": 0, "angle_from_the_leaving_atom": 151}, {"atoms": "W6–O10", "group": "O(C)", "length_ang": 2.147, "bond_order": 0.37, "charge": -0.66, "hydrogen_bonds_accepted": 1, "angle_from_the_leaving_atom": 81}, {"atoms": "W6–O13", "group": "O(C)", "length_ang": 3.025, "bond_order": 0.04, "charge": -0.63, "hydrogen_bonds_accepted": 1, "angle_from_the_leaving_atom": 75}]}], "net_reaction": {"about": "That bond's reaction with the neutral reagent, between separate molecules in the continuum with no explicit water, each at 1 mol/L but for water, which is pure. Against eight measured equilibria, ωB97M-V's net reactions are 28 kJ/mol (109%) too favourable for the four in which HF replaces a borate's OH, and 6 (47%) off on average for the rest.", "smiles": "CC(=O)O + [O]=[W](=[O])([OH])[O][W](=[O])(=[O])[OH] >> CC(=O)[O][W](=[O])(=[O])[OH] + [O]=[W](=[O])([OH])[OH]", "free_energy_at_25_C_kJ_per_mol": {"ωB97M-V": 33.5, "PBE0-D3(BJ)": 35.3, "r²SCAN-D4": 33.4, "LC-ωPBE-D3(BJ)": 36.2, "CCSD(T)": 39.1, "ωB97M-V in C-PCM": 30.6}, "energy_without_thermal_terms_by_ωB97M-V_kJ_per_mol": 39.0}, "other_saddles_or_held_points": {"about": "These are the structures' own B3LYP-D4 energies, with no thermal terms, above the reactants' complex. None is on the paths above.", "list": [{"between": ["intermediate 3", "an intermediate with the bond whole, and a new group other than water on the metal"], "is_a_saddle": true, "energy_kJ_per_mol": 53.2, "changing_bonds_ang": ["O–H 1.21", "O–H 1.21"]}, {"between": ["the products' complex", "intermediate 3"], "is_a_saddle": false, "energy_kJ_per_mol": 69.0, "changing_bonds_ang": ["O–W 3.66"]}]}, "starts_in_the_search": 8001, "series": ["MO₂(OH)–OMO₂OH, in which what changes is the element M", "WO₂(OH)–OWO₂OH with each etchant"], "structures_ang": {"the separate cluster": ["O -0.228 2.588 -0.839", "W -0.956 1.049 -1.123", "O -0.570 0.574 -2.736", "O -2.811 1.260 -0.918", "O -0.239 -0.227 0.076", "W 1.154 -0.671 1.278", "O 2.332 -1.953 0.576", "O 2.083 0.738 1.639", "O 0.449 -1.233 2.748", "H -3.438 0.774 -1.482", "H 2.223 -2.899 0.780"], "the reactants' complex": ["O -0.188 0.184 2.720", "W -0.803 -1.168 1.806", "O -0.706 -2.580 2.804", "O -2.595 -0.788 1.371", "O 0.237 -1.447 0.319", "W 1.474 -1.331 -1.221", "O 1.823 -3.015 -1.420", "O 0.221 -0.999 -2.398", "O 3.042 -0.690 -2.133", "O -1.185 1.644 -0.544", "C -2.188 1.127 -1.036", "C -3.575 1.635 -0.785", "O -2.136 0.096 -1.857", "O 2.309 0.984 1.864", "O 1.362 0.887 -0.688", "O 2.890 -1.290 0.589", "H -3.260 -1.495 1.304", "H 3.125 0.273 -2.222", "H -1.201 -0.223 -2.029", "H -3.596 2.251 0.121", "H -4.286 0.802 -0.709", "H -3.873 2.255 -1.647", "H 1.479 0.828 2.365", "H 2.864 1.573 2.398", "H 0.409 1.178 -0.671", "H 1.737 1.124 0.193", "H 3.825 -1.325 0.331", "H 2.795 -0.491 1.174"], "saddle 1": ["O -3.088 1.351 0.562", "W -2.340 0.321 -0.638", "O -2.450 1.413 -2.222", "O -0.444 1.675 -0.410", "O -1.322 -0.769 0.615", "W -0.422 -1.111 2.219", "O -1.417 -2.088 3.245", "O 0.813 -2.218 1.658", "O 0.717 0.039 3.259", "O 2.226 -1.771 -0.536", "C 2.322 -0.477 -0.780", "C 2.949 -0.141 -2.098", "O 1.890 0.368 0.005", "O -3.578 -0.808 -1.071", "O -0.822 -0.753 -2.011", "O -1.708 0.720 2.841", "H -1.199 1.467 3.194", "H 1.645 -0.236 3.340", "H 1.726 -1.932 0.322", "H 3.359 0.876 -2.077", "H 2.155 -0.184 -2.864", "H 3.722 -0.873 -2.370", "H -1.841 2.166 -2.281", "H -0.537 2.296 0.330", "H -0.206 -0.194 -2.515", "H 0.416 1.212 -0.264", "H -0.280 -1.434 -1.578", "H -2.285 1.085 2.126"], "intermediate 1": ["O 2.154 0.531 -3.099", "W 2.405 0.330 -1.387", "O 3.793 1.305 -1.029", "O 3.326 -1.380 -1.379", "O 0.997 1.482 -0.763", "W -0.568 2.284 -0.047", "O 0.081 3.027 1.385", "O -0.795 3.599 -1.152", "O -2.455 2.139 0.586", "O -2.615 -0.145 1.695", "C -1.366 -0.497 1.662", "C -1.012 -1.845 2.193", "O -0.490 0.257 1.187", "O 2.068 -0.362 0.766", "O -1.437 0.739 -1.513", "O 0.484 -1.174 -1.555", "H 2.838 -2.178 -1.637", "H -2.701 0.792 1.277", "H -3.138 2.307 -0.083", "H -1.870 -2.328 2.674", "H -0.660 -2.459 1.348", "H -0.174 -1.745 2.899", "H 2.292 -1.290 0.942", "H 1.131 -0.221 1.062", "H -0.835 -0.039 -1.616", "H -2.317 0.385 -1.311", "H 0.344 -1.747 -0.781", "H 0.518 -1.768 -2.324"], "saddle 2": ["O -1.054 2.780 -1.523", "W 0.210 1.689 -1.980", "O 1.656 2.646 -1.970", "O -0.238 1.607 -3.850", "O 0.431 0.894 -0.128", "W 1.620 -0.351 0.944", "O 2.488 0.859 1.819", "O 2.660 -0.764 -0.398", "O 1.957 -1.924 1.991", "O -1.479 1.211 1.315", "C -1.217 0.379 2.227", "C -2.175 0.155 3.355", "O -0.136 -0.306 2.222", "O 1.525 -0.067 -2.663", "O 0.027 -1.847 -0.146", "O -1.244 -0.114 -1.900", "H 0.399 1.201 -4.460", "H 1.595 -1.966 2.891", "H -0.492 1.120 0.480", "H -2.487 -0.901 3.350", "H -1.659 0.340 4.310", "H -3.052 0.807 3.266", "H 1.047 -0.822 -3.041", "H 2.069 -0.433 -1.916", "H 0.475 -2.585 -0.594", "H -0.587 -2.261 0.483", "H -0.890 -0.834 -1.325", "H -1.452 -0.515 -2.759"], "intermediate 2": ["O 2.295 0.904 1.705", "W 0.767 1.672 1.436", "O -0.349 0.879 2.507", "O 1.006 3.317 2.398", "O 0.213 0.597 -0.172", "W -1.779 -0.328 -0.895", "O -2.559 1.220 -0.679", "O -3.042 -1.393 -1.418", "O -1.755 -0.955 0.976", "O -0.289 -2.081 -1.116", "C 0.086 -2.986 -0.345", "C 1.071 -4.021 -0.774", "O -0.338 -3.065 0.884", "O -0.896 0.071 -2.571", "O -0.872 2.970 0.483", "O 1.820 2.891 -0.228", "H 1.743 3.900 2.155", "H 0.789 0.672 -0.950", "H 2.482 2.414 -0.757", "H 2.067 -3.701 -0.424", "H 1.089 -4.105 -1.867", "H 0.842 -4.988 -0.306", "H -0.416 -0.649 -3.010", "H -0.957 -2.266 1.065", "H -1.357 -0.347 1.637", "H -1.592 2.442 0.049", "H 1.229 3.331 -0.862", "H -1.295 3.607 1.080"], "saddle 3": ["O 1.679 0.188 3.017", "W 0.557 1.173 2.134", "O -0.989 0.372 2.364", "O 0.436 2.603 3.427", "O 0.934 0.554 0.345", "W -1.748 0.020 -1.375", "O -3.017 -0.541 -2.403", "O -2.282 1.569 -0.785", "O -1.873 -0.976 0.270", "O -0.510 -1.824 -1.931", "C -0.142 -2.856 -1.336", "C 0.695 -3.892 -2.006", "O -0.490 -3.101 -0.104", "O -0.296 0.727 -2.417", "O -0.596 2.811 0.947", "O 2.237 2.640 1.427", "H -0.106 3.370 3.182", "H 0.965 1.141 -0.427", "H 2.686 3.126 2.140", "H 0.029 -4.716 -2.312", "H 1.433 -4.300 -1.302", "H 1.182 -3.475 -2.895", "H 0.242 0.083 -2.906", "H -1.076 -2.335 0.217", "H -1.621 -0.482 1.105", "H -0.038 3.439 0.461", "H 2.936 2.252 0.875", "H -1.228 2.429 0.287"], "the products' complex": ["O 1.064 -3.302 2.104", "W 0.128 -2.066 1.325", "O 0.671 -2.051 -0.331", "O 1.142 -0.479 1.882", "O -1.534 -3.026 1.106", "W 2.086 1.809 -1.214", "O 2.696 0.732 0.186", "O 3.411 1.935 -2.322", "O 1.998 3.379 -0.478", "O 0.469 2.198 -2.520", "C -0.503 1.850 -1.746", "C -1.917 1.974 -2.181", "O -0.153 1.428 -0.608", "O 1.615 -0.255 -2.086", "O -1.378 -0.362 0.938", "O -0.777 -1.601 3.423", "H 2.091 0.310 0.876", "H 1.043 -0.136 2.783", "H 1.141 -0.329 -2.930", "H -2.260 2.989 -1.915", "H -1.998 1.856 -3.269", "H -2.543 1.245 -1.651", "H -1.001 0.362 0.373", "H 1.225 -0.931 -1.470", "H -1.035 -2.385 3.936", "H -2.191 -0.664 0.503", "H -1.558 -1.022 3.410", "H -1.932 -3.461 1.877"], "saddle 4": ["O 0.107 -2.064 -0.190", "W 1.923 -1.661 0.460", "O 2.637 -3.230 0.223", "O 0.658 0.053 1.343", "O 2.430 -0.735 -0.917", "W 0.404 1.011 -2.595", "O -0.915 1.937 -3.290", "O -0.213 -0.749 -2.421", "O 1.554 0.876 -3.881", "O -2.752 2.055 -1.393", "C -2.080 1.526 -0.408", "C -2.795 1.390 0.892", "O -0.908 1.129 -0.559", "O 3.129 -0.905 1.765", "O 1.010 -2.517 2.444", "O 1.428 2.124 -1.434", "H 0.029 0.470 0.700", "H 1.189 0.771 1.723", "H 0.350 -1.941 2.866", "H -3.646 2.079 0.954", "H -2.093 1.547 1.722", "H -3.169 0.354 0.956", "H 0.994 2.445 -0.625", "H -0.643 -2.094 0.424", "H -0.182 -1.259 -1.552", "H 0.587 -3.388 2.358", "H -2.175 2.076 -2.219", "H 3.142 -1.300 2.651"], "intermediate 3": ["O -3.364 -2.195 -0.604", "W -1.884 -1.891 0.242", "O -2.442 -2.539 1.976", "O -0.829 -3.181 -0.247", "O -1.146 -0.507 -0.924", "W 0.072 0.586 -1.802", "O 0.088 -0.107 -3.392", "O -0.706 2.130 -2.001", "O -1.834 2.509 0.604", "O 1.833 -0.688 -1.092", "C 2.632 0.236 -1.420", "C 4.101 0.168 -1.214", "O 2.077 1.285 -1.925", "O 0.562 1.243 0.365", "O 0.013 -1.141 1.576", "O -2.629 0.012 1.230", "H -2.743 -0.013 2.193", "H -2.234 3.296 1.006", "H -1.767 2.682 -0.355", "H 4.331 0.706 -0.278", "H 4.626 0.676 -2.034", "H 4.430 -0.874 -1.115", "H -1.766 -2.797 2.622", "H -0.165 1.842 0.653", "H -0.154 -1.079 2.531", "H 0.472 0.446 0.940", "H 0.774 -1.738 1.479", "H -2.346 0.933 0.984"], "saddle 5": ["O 0.778 -1.760 2.605", "W 0.219 -2.121 0.878", "O 1.152 -3.521 0.531", "O -1.415 -3.030 1.269", "O 1.212 -0.765 0.077", "W 2.020 0.885 -0.582", "O 2.658 1.536 0.898", "O 3.333 0.089 -1.387", "O 2.003 2.421 -1.774", "O -0.049 1.455 -0.647", "C -0.715 1.101 -1.708", "C -2.075 1.707 -1.876", "O -0.235 0.273 -2.503", "O 1.407 0.642 3.277", "O -1.187 -0.268 1.216", "O -0.680 -2.083 -1.136", "H -2.300 -2.634 1.286", "H 2.782 2.504 -2.346", "H -1.624 -2.291 -1.231", "H -2.001 2.803 -1.827", "H -2.530 1.394 -2.824", "H -2.710 1.384 -1.035", "H 0.625 1.198 3.420", "H 1.842 1.014 2.479", "H 0.980 -0.803 2.914", "H -2.135 -0.342 1.024", "H -0.482 -1.305 -1.713", "H -0.872 0.515 0.716"]}, "run_times": ["search by a learned potential (OrbMol-v2) plus a model of solvation (28 atoms): 742 s on 32 vCPUs (Intel Xeon).", "convergence of saddles, with the descents to their ends, by B3LYP-D4 in C-PCM water, in PySCF, 14 runs (28 atoms): 697 to 3,273 s each on 16 vCPUs (AMD EPYC, Intel Xeon).", "relaxation of the lowest candidates by B3LYP-D4 in C-PCM water, in PySCF, 11 runs (28 atoms): 240 to 1,388 s each on 16 vCPUs (AMD EPYC, Intel Xeon).", "search by a learned potential (OrbMol-v2) plus a model of solvation, 6 runs (11 to 28 atoms): 89 to 2,028 s each on 16 vCPUs (AMD EPYC, Intel Xeon).", "vibrations by B3LYP-D4 in C-PCM water, in PySCF, 12 runs (28 atoms): 843 to 1,416 s each on 32 vCPUs (AMD EPYC, Intel Xeon).", "def2-TZVPD single points in PySCF, in four functionals in SMD water, and in ωB97M-V also in C-PCM and a vacuum, 22 runs (28 atoms): 998 to 1,906 s each on 8 vCPUs (AMD EPYC, Intel Xeon).", "relaxation of the lowest candidates by B3LYP-D4 in C-PCM water, in PySCF (11 atoms): 675 s on 8 vCPUs (Intel Xeon).", "vibrations by B3LYP-D4 in C-PCM water, in PySCF, 2 runs (11 to 17 atoms): 131 to 156 s each on 16 vCPUs (AMD EPYC).", "relaxation of the lowest candidates by B3LYP-D4 in C-PCM water, in PySCF, 4 runs (7 to 17 atoms): 30 to 455 s each on 4 vCPUs (AMD EPYC, Intel Xeon).", "search by a learned potential (OrbMol-v2) plus a model of solvation, 2 runs (7 to 8 atoms): 22 to 144 s each on 4 vCPUs (AMD EPYC).", "vibrations by B3LYP-D4 in C-PCM water, in PySCF, 3 runs (7 to 12 atoms): 50 to 586 s each on 4 vCPUs (AMD EPYC).", "def2-TZVPD single points in PySCF, in four functionals in SMD water, and in ωB97M-V also in C-PCM and a vacuum, 5 runs (7 to 17 atoms): 44 to 511 s each on 4 vCPUs (AMD EPYC)."]}